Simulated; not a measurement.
{"step": "H2* → 2 H*", "covered_by": "CH3*, 14 in the cell, or 10.2 a nm²", "face": "γ-TiAl(110)", "about": "Part of a network of reactions for the thermal atomic layer deposition of TiAl on itself. The slab was cut from the crystal at rev-vdW-DF2's lattice (a = 2.808, c = 4.064 Å), and is 8.4 Å thick, with its lowest 57% of atoms held and Al outermost. Its indices are those of the usual four-atom cell, whose a is √2 times that one. In rev-vdW-DF2 it had the lowest surface energy, by only 1 to 3%, of 8 endings of 5 low-index faces that aren't polar, each in its smallest cell, at chemical potentials midway between those of the film's equilibria with its two neighbouring solids. In rev-vdW-DF2's tests of this slab with Cl, CO and an adatom, a finer k-mesh than the energies' moved an energy of adsorption by up to 0.02 eV (1.3%), a wider cell (where the site was the same) by 0.02 eV (1.4%), and more held layers by 0.09 eV (6.0%), where the percentages are of those energies' mean size. The film is taken to be this form of the crystal, though it may grow in another, or be amorphous. The clean slab has no moment in rev-vdW-DF2, but r²SCAN+rVV10 has a magnetic state that is 5 meV an atom lower, which isn't used.", "method": "Plane-wave PAW DFT in our DFT code. rev-vdW-DF2 made the structures and vibrations, from starts that learned potentials proposed, and r²SCAN+rVV10, optB88-vdW and RPBE are single points on those structures. optB88-vdW is close kin to rev-vdW-DF2, so their agreement shows little. RPBE has no dispersion, so it binds large fragments too weakly, to the slab and to each other. A star marks what is adsorbed. Energies are electronic, with no zero-point energy unless they say so. PET-MAD ran with D3 dispersion. The slab is Al48Ti36, with its lowest 48 atoms held, in a cell of 1.37 nm² by 25 Å, with a dipole correction. Its k-mesh is 2×2 shifted for structures and 3×3 for energies, which are extrapolated from a Gaussian smearing of 0.2 eV. Each energy had a search for lower electronic states. rev-vdW-DF2's also tested for a magnet, and the other methods have spin only where it found one. In a bond or a structure the slab's atoms are marked (s) and the layer's (l), and z is from the slab's highest atom under the layer alone. Atoms count as bonded within 1.22 times the sum of their covalent radii plus 0.1 Å, and hollows of different stacking aren't told apart. Wavenumbers are with the slab held still, so by the reduced mass the stretch of a bond to one of its atoms is too low, by up to about half where that atom is much the lighter. The layer is held still too, so the stretch of a heavy atom's bond to one of its light atoms can be several times too low. The layer's copies are spectators, and whatever the equation names is added to them. Every structure has that same count, which stay whole on the slab but are arranged anew, and its energy is taken against the layer alone, as its own search arranged it, which needn't be the lowest way. What is added can squeeze the spectators into the rest of a small cell, which can cost more than on a wide face at this coverage. Only a metal atom that is added, bare or in a complex, may bond to spectators, and not if one of its ligands is their like. Any other bond to one counts as another species, and so as another step. Whether such a layer would form, or last at a process's temperature, isn't tested here. Each reactant and product is at its lowest found, in a cell of its own with the whole layer. But H2* was sought by landing the free molecule, so a lower form may lie behind a barrier. A path may pass through such a form, and the values still count from the given one.", "the_layer_alone_in_rev-vdW-DF2": {"copies_by_their_bonds": {"C to 1 Al": 10, "C to 1 Al and 2 Ti; H to 1 Ti (×2)": 4}, "it_rebuilds_the_face": "It moves atoms of the slab by up to about 1.7 Å."}, "search": "The learned potential PET-MAD began 18 scans and 40 guesses with the bonds half made, tried tops in 160 further arrangements of the spectators, and refined the lowest. DFT tried 3 of its lowest paths, and a lower one may exist. Moves between sites, of the spectators too, are taken to be faster than the step.", "known_errors": ["Against 15 barriers of small molecules on Ru, Rh, Ir and NiAl, derived from measurements (three are those of functionals that match molecular beams, one of them RPBE), the mean absolute error was 0.41 eV (46% of the mean size) in rev-vdW-DF2, 0.50 (55%) in r²SCAN+rVV10, 0.35 (39%) in optB88-vdW and 0.16 (18%) in RPBE. On average rev-vdW-DF2 put the 7 from the gas 0.56 eV (77%) too low, the 5 splittings on the surface 0.29 eV (31%) too low and the 3 recombinations 0.28 eV (22%) too high. In rev-vdW-DF2, 29 differences between them of over 0.2 eV (0.87 on average) were 58% off, and 86% had the right sign. So rev-vdW-DF2 missed our pass mark (0.2 eV and 25%, with differences under 50% off and 85% right in sign). RPBE met it. Trends between faces are barely tested. No measured case had a halogen, a precursor or a large ligand, or was on Mo or a silicide.", "That check is of clean faces. Among spectators only two values were checked, water's binding among O on Ru and CO's barrier to burning among O on Rh (with 0.44 of a layer, against the measured 0.5), and the mean absolute error was 0.18 eV (20% of the mean size) in rev-vdW-DF2, 0.33 (37%) in r²SCAN+rVV10, 0.18 (21%) in optB88-vdW and 0.27 (30%) in RPBE. These are too few for a pass.", "A lower arrangement may exist. A fragment that is no step's reactant has seldom had such a start.", "Of 161 random states and tops on covered faces, a search twice as long from another seed found one lower by over 0.1 eV for 29 (18%), by 1.12 eV at most, and only a higher one for 25. It found one for 1 of the 2 that had none.", "In 14 random cases with no spin in the narrower cells, VASP's r²SCAN+rVV10 gave the saddles' heights over their two ends within 0.008 eV of this program's on average (1.0% of their mean size), and 0.04 eV at worst."], "outcome": "The top is a saddle that was converged on DFT's forces, with a negative curvature along its mode. DFT relaxations from its two sides gave the structures before and after it. Those could stop at 0.05 eV/Å, so either may be a shelf and no true minimum.", "top_above_the_reactants_eV": {"covered": {"rev-vdW-DF2": 1.28, "r²SCAN+rVV10": 1.21, "optB88-vdW": 1.36, "RPBE": 1.48, "range": "0.27 eV, 20% of their mean size (0.15 eV without RPBE)"}, "clean": {"rev-vdW-DF2": 0.55, "r²SCAN+rVV10": 0.55, "optB88-vdW": 0.57, "RPBE": 0.66}}, "top_above_the_free_molecule_eV": {"covered": {"rev-vdW-DF2": 1.19, "r²SCAN+rVV10": 1.13, "optB88-vdW": 1.24, "RPBE": 1.5, "range": "0.37 eV, 29% of their mean size (0.11 eV without RPBE)", "signs": "agree"}, "clean": {"rev-vdW-DF2": 0.5, "r²SCAN+rVV10": 0.51, "optB88-vdW": 0.51, "RPBE": 0.67}}, "top_above_the_products_eV": {"covered": {"rev-vdW-DF2": 2.74, "r²SCAN+rVV10": 2.89, "optB88-vdW": 2.79, "RPBE": 2.64, "range": "0.25 eV, 9% of their mean size (0.15 eV without RPBE)"}, "clean": {"rev-vdW-DF2": 1.64, "r²SCAN+rVV10": 1.78, "optB88-vdW": 1.61, "RPBE": 1.47}}, "reaction_energy_eV": {"covered": {"r²SCAN+rVV10": -1.68, "optB88-vdW": -1.43, "RPBE": -1.16, "signs": "agree"}, "clean": {"rev-vdW-DF2": -1.09, "r²SCAN+rVV10": -1.23, "optB88-vdW": -1.04, "RPBE": -0.81}}, "rise_of_the_top_from_the_clean_face_eV": {"rev-vdW-DF2": 0.68, "r²SCAN+rVV10": 0.61, "optB88-vdW": 0.72, "RPBE": 0.83, "range": "0.22 eV, 31% of their mean size (0.11 eV without RPBE)", "signs": "agree"}, "rates": {"about": "By transition-state theory, at kT/h over the highest in free energy of the top and the two sides, with no tunnelling, diffusion or count of equivalent paths. Where two fragments meet, a constant is per site, and is to be multiplied by both coverages. The adsorbate's atoms vibrate harmonically on a rigid slab, with imaginary modes and those under 50 cm⁻¹ raised to that, which understates the entropy of what is loosely bound. They leave out the layer's own vibrations and the entropy of its arrangements.", "°C": [200, 300, 400], "forward": {"rev-vdW-DF2_zero_point_change_to_the_top_eV": -0.01, "rev-vdW-DF2_prefactor_over_the_top_at_300_°C_per_s": "4.4e+10", "log10_rate_constant_per_s": {"rev-vdW-DF2": [-2.8, -0.6, 1.0], "r²SCAN+rVV10": [-2.1, 0.0, 1.5], "optB88-vdW": [-3.6, -1.3, 0.4], "RPBE": [-4.9, -2.3, -0.5], "range": [2.8, 2.3, 2.0], "range_without_RPBE": [1.5, 1.3, 1.1]}}, "backward": {"rev-vdW-DF2_zero_point_change_to_the_top_eV": -0.1, "rev-vdW-DF2_prefactor_over_the_top_at_300_°C_per_s": "1.5e+13", "log10_rate_constant_per_s": {"rev-vdW-DF2": [-15.0, -10.0, -6.5], "r²SCAN+rVV10": [-16.7, -11.4, -7.7], "optB88-vdW": [-15.6, -10.5, -6.9], "RPBE": [-13.9, -9.1, -5.7], "range": [2.8, 2.3, 2.0], "range_without_RPBE": [1.7, 1.4, 1.2]}}, "from_the_gas": {"about": "Of an ideal gas that is trapped at every collision, and then either leaves or takes this step, on 15 sites a nm². It assumes a free way to where the path begins, which may be a ready hole in the layer, so the real chance may be orders of magnitude lower.", "collisions_per_site_and_s_at_10_Pa": [57000.0, 52000.0, 48000.0], "log10_chance_per_collision_if_the_way_in_is_free": {"rev-vdW-DF2": [-14.5, -12.3, -10.8], "r²SCAN+rVV10": [-13.9, -11.8, -10.3], "optB88-vdW": [-15.1, -12.8, -11.1], "RPBE": [-17.9, -15.1, -13.1], "range": [4.0, 3.3, 2.8], "range_without_RPBE": [1.2, 1.0, 0.8]}}}, "in_rev-vdW-DF2": {"apart": {"H2*": "it lies clear of the slab", "H*": "H to 1 Al and 2 Ti"}, "along_the_path": {"before": {"eV_against_the_top_on_the_structures_mesh": -1.27, "parting_H1–H2_Å": 0.75, "bonded": "it lies clear of the slab"}, "top": {"eV_against_the_top_on_the_structures_mesh": 0.0, "parting_H1–H2_Å": 1.05, "bonded": "H to 1 Al (×2)"}, "after": {"eV_against_the_top_on_the_structures_mesh": -1.58, "parting_H1–H2_Å": 2.48, "bonded": "H to 1 Al; H to 1 Al and 2 Ti"}}, "at_the_top": {"bonds_to_the_slab_Å": {"H1–Al(s)": [1.78], "H2–Al(s)": [1.75]}, "bader_charge_e": -0.65, "bader_charges_e": {"H1": -0.37, "H2": -0.28}, "work_function_eV": {"the_layer_alone": 4.52, "with_it": 4.55}, "wavenumbers_cm-1": "1288i 489 649 868 1369 1456", "to_the_nearest_spectators_Å": ["H2–H(l) 2.07", "H1–H(l) 2.09", "H2–H(l) 2.29"], "structure_Å": "H1 0.00 0.00 0.55; H2 0.65 0.18 -0.25; Al(s) -0.95 0.21 -0.94; H(l) 1.63 -1.64 -0.38; H(l) -0.54 1.68 1.67; H(l) 1.82 2.13 -0.53"}}, "notes": ["On the clean face, the saddle's mode hardly changes the reacting H–H distance, so it's mainly another motion, such as a turn, a slide or an approach to the slab.", "The two faces' tops are bound in unlike ways, so their difference includes a change of path."], "notes_on_the_results": {"doubts": ["H2*, with the layer, moves an atom of the slab by about 1.84 Å, so it doesn't simply lie on the face as that was cut.", "H*, with the layer, moves an atom of the slab by about 1.85 Å, so it doesn't simply lie on the face as that was cut.", "The top, with the layer, moves an atom of the slab by about 1.85 Å, so it doesn't simply lie on the face as that was cut.", "The top is taken against the reactant's rearranged layer too."]}, "run_times": ["a search for a fragment's layers with the learned potential PET-MAD (172 atoms): 9,040 s on 16 vCPUs (AMD EPYC).", "anneals by molecular dynamics, and relaxations with a learned potential, and not DFT (140 atoms): 114 s on one shared H100.", "relaxations with a learned potential, and not DFT (140 atoms): 2 s on one shared H100.", "rev-vdW-DF2 relaxation of a slab in our DFT code, 5 runs (140 atoms): 107 to 231 s each on 16 vCPUs (AMD EPYC, Intel Xeon).", "rev-vdW-DF2 single point on a slab in our DFT code, with a search for lower electronic states, 5 runs (140 to 142 atoms): 35 to 1,021 s each on 16 vCPUs (AMD EPYC, Intel Xeon).", "a search for a fragment's poses with the learned potential PET-MAD (86 atoms): 153 s on 16 vCPUs (Intel Xeon).", "a search for a step's saddles with the learned potential PET-MAD, 2 runs (86 to 142 atoms): 1,775 to 5,948 s each on 16 vCPUs (AMD EPYC, Intel Xeon).", "a search for a fragment's poses among spectators with the learned potential PET-MAD (142 atoms): 1,244 s on 16 vCPUs (Intel Xeon).", "rev-vdW-DF2 search for a saddle and its ends in our DFT code, with the learned potential PET-MAD choosing the steps (142 atoms): 2,917 s on 16 vCPUs (Intel Xeon).", "r²SCAN+rVV10 single point on a slab in our DFT code, with a search for lower electronic states, 3 runs (140 to 142 atoms): 133 to 352 s each on 16 vCPUs (AMD EPYC, Intel Xeon).", "optB88-vdW single point on a slab in our DFT code, with a search for lower electronic states, 3 runs (140 to 142 atoms): 89 to 134 s each on 16 vCPUs (AMD EPYC, Intel Xeon).", "RPBE single point on a slab in our DFT code, with a search for lower electronic states, 3 runs (140 to 142 atoms): 47 to 129 s each on 16 vCPUs (AMD EPYC, Intel Xeon).", "rev-vdW-DF2 force constants of an adsorbate by finite differences in our DFT code (142 atoms): 263 s on 16 vCPUs (Intel Xeon)."]}